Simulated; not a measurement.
{"formula": "ZrP2O7", "space_group": "Pnnm", "property": "point defect", "of": {"defect": "Ta on Zr's site"}, "method": {"name": "HSE06 supercell at one k-point, with the atoms held where r²SCAN left them after a search in PBEsol, and corrected for its size", "program": "VASP 6.6.1, with our DFT code for the band gap and the permittivities, and pydefect 0.10.1 for the correction"}, "notes": ["Charges from +1 to −1 were calculated, in a supercell of 80 atoms whose images lie 10.9 Å apart. There, at one mean-value k-point, away from Γ, VASP relaxed eleven defect structures with PBEsol, and then, with r²SCAN, the best at each charge that the defect held. A relaxation stops, often at its first step in the second functional, once it is predicted to gain under 4 meV more in the first or 8 meV in the second, and that gain is counted. One that runs out of steps may have up to 50 meV left. The size correction (after Kumagai and Oba) uses a static permittivity of 7.8 to 8.3 by axis.", "Only the nearest neighbours are listed, so longer bonds may be left out.", "Spin–orbit coupling is left out, though it is strong in the 5d shell of Ta, so any level or spin that involves that shell is less sure.", "The remaining notes are on the crystal's structure and ground state.", "A real form can lie above another if it is made at high pressure or temperature. DFT can also misrank two forms, as r²SCAN puts rutile above anatase, and hcp Co above bcc.", "The gap in r²SCAN is typically 20 to 30% too narrow, by our tests."], "caution": "Some of these results are doubtful; see the notes after them.", "structure": {"cell": {"a": 6.797, "b": 8.482, "c": 5.442}, "sites": [["Zr", "2a", 0, 0, 0], ["P", "4g", 0.1889, 0.3932, 0], ["O", "2c", 0, 0.5, 0], ["O", "4g", 0.1189, 0.2242, 0], ["O", "8h", 0.198, 0.933, 0.2691]], "relaxed_in": "r²SCAN", "starting_structure": "a measured one from the Crystallography Open Database"}, "values": {"host_band_gap_eV": 6.07, "stable_charges": [1, 0], "further_charges_may_be_stable": true, "transition_levels": [{"charges": "+1/0", "above_valence_band_eV": 4.55, "below_conduction_band_eV": 1.52}]}, "ground_state": {"method": "r²SCAN", "program": "our DFT code", "energy_above_hull_meV_per_atom": 19, "magnetic_order": "none"}, "notes_on_the_results": {"notes": ["The perfect crystal gains by a distortion that a defect or a carrier set off in another calculation, so it is probably unstable at 0 K, and these numbers are for the undistorted form.", "VASP then ran HSE06 on three of the defect's structures and on the perfect cell, with the atoms held. Those are the states that were stable in r²SCAN or might become so, with any other spin that lay lowest in PBEsol but that neither of the two could hold, and the hybrid hasn't tested any other charge. The valence-band top is the perfect cell's highest level, moved by r²SCAN's step from its k-point to the true top, and the gap of 6.1 eV is HSE06's by our DFT code.", "As the Fermi level rises through the gap, the defect's charge goes from +1 to 0. (+1/0) lies 4.55 eV above the valence-band top and 1.52 eV below the conduction-band bottom. No negative state was found to be stable in the gap (though the crossing (0/−1) lies only 0.10 eV inside the conduction band).", "Counting from the valence-band top, the study from r²SCAN's energies, in the same gap, has (+1/0) at 4.76 eV.", "At a charge of +1, it has 6 O at 1.96 Å, where Zr had 6 O at 2.07 Å. At a charge of 0, with one unpaired electron and 93% of the atoms' spin on one Ta, it has 6 O at 2.02 to 2.05 Å, where Zr had 6 O at 2.07 Å.", "At a charge of −1, HSE06 leaves a force of 1.0 eV/Å, net of any in the perfect cell, on an atom of a localised state that misses being stable by 0.10 eV, so that state might gain up to some tenths of an eV by relaxing.", "Where Ta has a partly filled d or f shell, its levels are less sure, since its structures and spins come from semilocal functionals, and a hybrid too can misplace such a shell. At a charge of −1 the extra electrons spread widely from each of the search's usual starting structures that settled in PBEsol, whose conduction band lies too low. So four distorted starting structures were relaxed again at a k-point where that band lies 0.24 eV higher. None gave a settled structure with those electrons localised in the gap. A DX centre isn't ruled out.", "HSE06 often makes so wide a gap too narrow, by a few tenths of an eV or, in the widest, by over 2 eV, so levels may lie further from one edge or both than is given, and one just inside the true gap may be missed.", "The remaining notes are on the crystal's structure and ground state.", "Its volume ends 6% larger than in the measured structure from which it began, which is beyond the usual error.", "The crystal lies 19 meV per atom above another structure of this formula, one built by analogy with a form of HfP₂O₇, in space group P2_1/c."], "on_the_method": {"known_error": "Twenty donors' levels were 0.13 eV from measured ones on average, but the eight deeper than 0.1 eV were 0.3 off and the worst 1.2."}}, "run_times": {"this_property": ["Our DFT code, r²SCAN single point (20 atoms, 36 k-points): 9 s on 4 vCPUs (Intel Xeon).", "Our DFT code, HSE06 single point with band energies (20 atoms, 24 k-points, bands at 3 k-points): 65 s on 16 vCPUs (Intel Xeon).", "Our DFT code, r²SCAN single point with band energies (20 atoms, 90 k-points, bands at 4 k-points): 20 s on 4 vCPUs (Intel Xeon).", "Our DFT code, r²SCAN DFPT Γ-point phonons, permittivity and Born charges with their ground state (20 atoms, 36 k-points, further k-points of its own for the field's response): 35 s on 16 vCPUs (AMD EPYC).", "pydefect, finite-size charge corrections, 13 runs: 2 to 4 s each on 4 vCPUs (AMD EPYC), summing to 36 s.", "Its runs, timed or not, include those on the perfect crystal, and the semilocal search for the defect's structures."]}}